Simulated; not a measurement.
{"material": "amorphous Al₆₁La₂₅Zr₁₄ oxide", "nominal_atomic_percent": {"Al": 23.74, "La": 9.73, "O": 61.09, "Zr": 5.45}, "how_its_cells_were_made": "The learned potential PET-MAD-S 1.6 cooled 6 melts of about 101 atoms (starting temperature 3300 to 3900 K) at 72 to 85 K/ps, with its pressure corrected to DFT's, to 45% of their starting temperature, and then to 300 K in a few ps. VASP, in r²SCAN+rVV10 without spin, then relaxed each glass's atoms and volume at 0 K. Springs kept the hot anions from pairing. So fast a quench leaves more disorder than a real glass has, and the composition may really crystallise or unmix.", "cells": 6, "density": {"method": "The volume that VASP's r²SCAN+rVV10 gave after the learned potential's quench.", "known_error": "It was 4% from the measured density (root mean square) in 45 oxide glasses and dense films.", "g_per_cm3": 4.51}, "thermal_conductivity": {"method": "Calculated by the harmonic theory of Allen and Feldman, in r²SCAN+rVV10 without spin, by our plane-wave PAW DFT code. That relaxed each cell's atoms again at its volume, to 0.003 eV/Å, and found its force constants by perturbation theory, at 500 eV and Γ. They were interpolated to 4×4×4 wavevectors, with the long-ranged forces of the Born charges. A mode's diffusivity sums its couplings to the others by the heat flux, and we gave that sum's delta function a Gaussian's standard deviation of 1.2 to 1.3 meV, which is four spacings of the lower half of the modes. The modes have Bose–Einstein statistics, and the structure is frozen at every temperature. Anharmonicity, the long free paths of sound waves, any electrons' heat and a film's interfaces are left out.", "known_error": "It usually reads low, and it failed its check on films. For about 55 bulk oxide glasses at room temperature, it gave a median 0.8 of the measured value, and 0.65 to 1.1 for eight in ten. About a quarter of those were measured as diffusivities, which we multiplied by our own heat capacities. For 19 oxide and nitride films the median was 0.8 too, but that range was 0.5 to 1.6, and it predicted the changes between one laboratory's films no better than assuming none. In–Zn and In–Ga–Zn oxides read 0.45 to 0.75, and no oxide of Hf or Zr could be checked. Other temperatures are nearly unchecked, and the cold values can be much lower still, as Si₃N₄'s was at 100 K.", "numerical_tests": "In tests on three to fourteen oxide cells each, other k-points, a higher cutoff or HSE06 moved the value at 300 K by under 2%. Twice the atoms moved Al₂O₃'s by 2%, and SiO₂'s by −1 ± 8%. VASP's force constants, with our own sum, agreed within 3% in two cells.", "at_300_k_w_per_m_k": 0.925, "its_standard_error_over_the_cells": 0.01, "by_cell_at_300_k_w_per_m_k": {"1": 0.918, "2": 0.924, "3": 0.871, "4": 0.906, "5": 0.969, "6": 0.963}, "thermal_diffusivity_at_300_k_mm2_per_s": 0.402, "by_temperature_w_per_m_k": {"100 K": 0.409, "150 K": 0.6, "200 K": 0.744, "250 K": 0.849, "300 K": 0.925, "400 K": 1.02, "500 K": 1.08, "600 K": 1.11}}, "minimum_thermal_conductivity": {"method": "Cahill and Pohl's formula, for comparison, with the speeds of sound from Voigt's averages of VASP's r²SCAN+rVV10 elastic constants. For those a learned potential proposed how the ions follow a strain.", "known_error": "For about 75 oxides and nitrides, the value at 300 K was a median 1.0 times the measured one, and 0.7 to 1.6 for eight in ten. Such cells' Young's moduli average about a fifth under the measured ones, so the speeds are probably a tenth low.", "longitudinal_and_transverse_speeds_km_per_s": [5.84, 3.12], "at_300_k_w_per_m_k": 1.1, "at_high_temperature_w_per_m_k": 1.2}, "thermodynamics": {"method": "Our harmonic sums over the same r²SCAN+rVV10 modes of our DFT code, at constant volume.", "known_error": "They weren't checked against measurements. They leave out anharmonicity, expansion, the glass transition and the configurational entropy.", "heat_capacity_j_per_g_k": {"100 K": 0.191, "150 K": 0.299, "200 K": 0.388, "250 K": 0.457, "300 K": 0.51, "400 K": 0.581, "500 K": 0.623, "600 K": 0.649}, "vibrational_entropy_at_300_k_j_per_k_and_mole_of_atoms": 17.5, "zero_point_energy_mev_per_atom": 77.3}, "vibrations": {"method": "Our sums over the same harmonic r²SCAN+rVV10 modes and Allen–Feldman diffusivities of our DFT code, with the cells pooled. A participation ratio is 1 where all atoms share a mode's energy equally.", "known_error": "They weren't checked against measurements. In four cells of various glasses, VASP's wavenumbers agreed within about 5 cm⁻¹ (root mean square). So small a cell describes the lowest band poorly, and overstates a localised mode's participation ratio.", "columns": ["per cent of the modes", "their mean diffusivity in mm²/s", "per cent of the conductivity at 300 K", "their mean participation ratio at Γ", "per cent of the infrared intensity at Γ, by the Born charges of every cell"], "by_wavenumber_per_cm": {"0 to 50": [1.3, 0.952, 4.3, 0.13, 0.2], "50 to 100": [5.9, 0.527, 10.8, 0.16, 1.1], "100 to 150": [7.4, 0.464, 11.6, 0.26, 2.4], "150 to 200": [7.7, 0.435, 11.0, 0.41, 3.7], "200 to 250": [7.8, 0.417, 10.4, 0.46, 4.1], "250 to 300": [7.9, 0.419, 10.1, 0.46, 5.7], "300 to 350": [7.6, 0.409, 8.9, 0.46, 6.2], "350 to 400": [7.2, 0.394, 7.7, 0.44, 8.5], "400 to 450": [6.4, 0.389, 6.2, 0.42, 7.6], "450 to 500": [5.9, 0.366, 5.0, 0.4, 7.5], "500 to 550": [5.2, 0.319, 3.5, 0.34, 6.9], "550 to 600": [4.7, 0.286, 2.6, 0.32, 6.8], "600 to 650": [4.6, 0.275, 2.2, 0.3, 7.7], "650 to 700": [4.4, 0.255, 1.8, 0.28, 7.4], "700 to 750": [4.3, 0.227, 1.3, 0.21, 7.3], "750 to 800": [3.9, 0.225, 1.1, 0.2, 6.2], "800 to 850": [3.6, 0.209, 0.8, 0.16, 5.1], "850 to 900": [2.5, 0.221, 0.5, 0.14, 3.2], "900 to 950": [1.4, 0.136, 0.2, 0.06, 1.8], "950 to 1000": [0.5, 0.047, 0.0, 0.03, 0.6]}}, "dielectric_response": {"method": "Perturbation theory in r²SCAN+rVV10 by our DFT code, on a shifted 2×2×2 mesh, with the ions' part from the harmonic modes at Γ. One soft mode can dominate that part in a cell, so these are medians over every cell.", "known_error": "These weren't themselves checked against measurements. In 356 oxide cells both constants were a median 2% above those of a method in VASP, whose static constant erred by about 25% against measured oxides. That one was 1.6 to 1.8 times too high for five of nine films with much La or Zr, and only 0.4 to 0.6 of the four highest measured constants, those of Nb₂O₅, SrTa₂O₆, LaLuO₃ and a bismuth borate.", "electronic_dielectric_constant": 3.46, "static_dielectric_constant": 15.7, "mean_born_charges_e": {"Al": 2.77, "La": 4.03, "O": -2.14, "Zr": 4.66}}, "run_times": ["r²SCAN+rVV10 relaxation, perturbation theory with a field and Allen–Feldman sums in our DFT code, 6 runs (98 to 103 atoms): 317 to 509 s each on 16 vCPUs (AMD EPYC)."]}